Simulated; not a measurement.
{"formula": "LaZrTe3", "space_group": "C2/m", "property": "orbital make-up of the electronic states", "method": {"name": "r²SCAN+rVV10, with Löwdin's projections of the states", "program": "our DFT code", "known_error": "In our tests on 61 crystals, our DFT code and VASP agreed within 0.05 eV on a centre and 1 point on a share nine times in ten, but another choice of orbitals often changes a share by 10 to 60% of itself, and typically moves a centre by 0.1 eV, or by 0.3 for an early metal's d and 0.7 for a metal's p."}, "notes": ["Our DFT code projects the states on free atoms' orbitals, made orthogonal by Löwdin's method, and our own script averages over energy, so counts and shares are approximate.", "A shell's centre is the mean energy of the middle 80% of its filled states, over all its element's atoms, and its marks are the means around their 10% and 90% points. Its count includes its share of the bonds, so a formally empty shell has one too.", "Energies are from the Fermi level, and states are counted down to −12 eV, or −17 for La 5d, Zr 4d, Te 5s and Te 5p. A shell may have gaps between its marks, so its centre is a mean and needn't be a level. Weight in a distant band can pull a mark far out, and the centre too.", "Densities of states are of both spins, and are converged to about 5%, except beside narrow peaks and in dips. Those at the Fermi level are averaged over about 0.1 eV, so beside a steep edge they take in its tail.", "The rest of the states lies in shells that aren't named, such as most elements' outer s, or in no orbital, as between the atoms. Most metals' empty p shells aren't projected on, so their neighbours' counts and shares take in part of that weight.", "The d shell of La is wide enough to take in part of the neighbours' states, so its weight in the filled states and at the Fermi level can be too high.", "The f shell of La is empty in the free atom, so its count is mixed in from other states, and its weight in the filled states and at the Fermi level depends much on the projection.", "These states are calculated without spin–orbit coupling, which would split Te 5p.", "The remaining notes are on the crystal's structure and ground state.", "r²SCAN+rVV10 can give a metal moments that are too large, or that the real one lacks, and can choose the wrong order."], "caution": "The crystal's structure or ground state is in some doubt; see the notes after the results.", "values": {"filled_shells": {"La 5d": {"electrons_per_atom": 2.0, "centre_eV": null, "lower_mark_eV": null, "upper_mark_eV": -1.1}, "La 4f": {"electrons_per_atom": 0.2, "centre_eV": -2.01, "lower_mark_eV": -4.8, "upper_mark_eV": -0.7}, "Zr 4d": {"electrons_per_atom": 3.0, "centre_eV": -2.66, "lower_mark_eV": null, "upper_mark_eV": -0.4}, "Te 5s": {"electrons_per_atom": 1.7, "centre_eV": -11.36, "lower_mark_eV": -12.1, "upper_mark_eV": -10.0}, "Te 5p": {"electrons_per_atom": 4.4, "centre_eV": -2.99, "lower_mark_eV": -4.7, "upper_mark_eV": -1.5}}, "states_at_the_fermi_level_per_eV_per_atom": 0.26, "mean_states_per_eV_per_atom_in_ranges_from_the_fermi_level": {"−1.5 to 0 eV": 0.31, "−0.3 to 0 eV": 0.25, "0 to 0.3 eV": 0.43, "0 to 1.5 eV": 0.57}, "shares_at_the_fermi_level_percent": {"Zr 4d": 54, "La 5d": 22, "Te 5p": 16, "La 4f": 4, "Te 5s": 1, "the rest": 4}, "states_at_the_fermi_level_per_eV_per_atom_of_its_element": {"La 5d": 0.28, "La 4f": 0.047, "Zr 4d": 0.69, "Te 5s": 0.002, "Te 5p": 0.068}}, "structure": {"cell": {"a": 15.658, "b": 4.202, "c": 11.575, "beta": 125.22}, "sites": [["La", "4i", 0.0867, 0, 0.4174], ["Zr", "4i", 0.2522, 0, 0.8782], ["Te", "4i", 0.1007, 0, 0.9476], ["Te", "4i", 0.3304, 0, 0.6987], ["Te", "4i", 0.3884, 0, 0.3315]], "relaxed_in": "r²SCAN+rVV10", "starting_structure": "a calculated one from the Alexandria database"}, "ground_state": {"method": "r²SCAN+rVV10", "program": "our DFT code", "energy_above_hull_meV_per_atom": 64, "magnetic_order": "antiferromagnetic", "kind_of_order_is_decided_in_this_method": false}, "notes_on_the_results": {"notes": ["Part of La 5d lies far down, among the s bands, which pull its lower mark down to −9.4 eV, and can pull its centre too, which comes out at −3.24 eV, so neither is given as a value.", "Part of Zr 4d lies far down, among the s bands, which pull its lower mark down to −7.0 eV, so that isn't given as a value.", "Within 1.5 eV of the Fermi level the density of states, per eV and atom and averaged over about 0.1 eV, is highest (1.46) at the upper end of that range. Within 1.5 eV of the Fermi level it is lowest (0.12) at −0.80 eV.", "The remaining notes are on the crystal's structure and ground state.", "The magnetic order is undecided, since the lowest states are too close to rank with confidence."]}, "run_times": {"this_property": ["Our DFT code, r²SCAN+rVV10 single point with density of states (20 atoms, 243 k-points, 1,024-point k-mesh for the density of states, spin-polarised): 6.8 min on 16 vCPUs (AMD EPYC)."]}}